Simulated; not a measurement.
{"material": "amorphous Si₃₆N₂₈C₂₀H₁₆ at 2.019 g/cm³", "nominal_atomic_percent": {"C": 20.0, "H": 16.0, "N": 28.0, "Si": 36.0}, "how_its_cells_were_made": "Learned potentials (NEPs) cooled 6 melts of about 114 atoms (starting temperature 3300 to 3800 K) at 7.2 to 30 K/ps, at the stated density. Of several coolings of each, the amorphous one of lowest energy was annealed by the learned potential PET-MAD. The amorphous ones were 6 from the NEP fitted to PBEsol. VASP, in r²SCAN+rVV10 without spin, then relaxed each glass's atoms at 0 K. Springs hindered gas molecules from forming while it was hot. The density is an input. So fast a quench leaves far more dangling bonds than a real film has, and the composition may really crystallise or unmix.", "cell": "Number 5 of 6. One cell's values scatter about the glass's.", "atoms_in_the_cell": {"C": 23, "H": 18, "N": 32, "Si": 41}, "structure": {"method": "A learned potential's quench, last relaxed in r²SCAN+rVV10 by our DFT code.", "cubic_cell_side_angstrom": 11.592, "positions_angstrom": {"C": [[5.85, 5.13, 1.47], [7.04, 6.4, 4.07], [7.07, 11.35, 2.38], [8.82, 4.76, 2.1], [4.85, 2.88, 11.5], [5.88, 4.16, 7.37], [10.48, 10.11, 10.5], [0.62, 10.39, 5.31], [5.13, 1.3, 7.98], [3.34, 8.89, 5.23], [2.78, 10.99, 7.47], [5.23, 9.51, 0.36], [7.83, 7.62, 1.57], [11.33, 8.55, 1.3], [3.45, 8.34, 9.92], [6.28, 6.93, 10.43], [8.34, 9.2, 7.95], [11.45, 9.41, 4.4], [7.12, 2.41, 1.65], [6.23, 10.35, 6.28], [1.76, 7.96, 7.32], [5.32, 7.84, 7.49], [4.78, 2.28, 3.16]], "H": [[8.69, 10.0, 7.29], [3.57, 3.42, 8.65], [6.02, 6.24, 4.42], [8.13, 2.34, 5.05], [6.32, 4.04, 6.37], [11.11, 5.0, 8.39], [10.86, 10.85, 9.78], [0.0, 10.98, 6.01], [1.97, 11.29, 8.16], [5.9, 1.52, 8.72], [2.86, 0.25, 6.78], [10.32, 3.27, 10.39], [4.94, 3.75, 9.71], [1.19, 6.41, 3.52], [6.68, 3.99, 8.08], [10.78, 2.74, 2.86], [5.7, 0.97, 7.1], [7.75, 6.03, 4.81]], "N": [[11.17, 4.35, 3.86], [7.97, 5.02, 10.79], [0.59, 7.9, 10.14], [9.02, 0.83, 0.18], [5.6, 10.66, 5.34], [10.04, 7.04, 3.3], [10.06, 2.22, 2.33], [3.75, 11.43, 10.25], [5.73, 10.33, 8.95], [8.53, 9.13, 4.14], [7.62, 9.52, 10.84], [3.08, 0.86, 1.05], [11.43, 5.95, 8.58], [1.14, 5.44, 6.01], [9.93, 10.63, 2.09], [2.51, 1.23, 4.0], [2.5, 4.26, 4.18], [10.32, 7.39, 6.36], [3.89, 5.94, 6.35], [5.19, 3.84, 10.69], [6.09, 0.52, 11.32], [3.45, 3.14, 6.13], [10.34, 6.22, 0.12], [4.22, 10.83, 2.95], [5.75, 8.89, 3.25], [1.81, 10.12, 11.58], [11.57, 0.69, 0.41], [7.78, 2.41, 4.1], [9.36, 7.48, 9.57], [1.09, 11.01, 2.52], [10.28, 3.39, 11.4], [7.93, 6.19, 7.9]], "Si": [[9.35, 4.79, 0.26], [1.94, 8.03, 9.12], [10.17, 8.22, 4.67], [7.42, 0.87, 0.81], [10.12, 5.38, 3.2], [2.77, 4.77, 5.85], [1.38, 11.57, 4.05], [2.09, 9.61, 6.32], [6.73, 8.23, 0.13], [9.04, 7.44, 7.62], [4.29, 11.32, 8.61], [5.59, 10.17, 2.06], [6.46, 9.26, 7.81], [4.34, 1.01, 11.35], [0.36, 9.13, 11.34], [8.55, 3.0, 2.63], [10.9, 6.76, 10.08], [6.27, 5.27, 11.34], [7.88, 6.31, 9.58], [7.27, 8.11, 3.4], [10.34, 1.92, 0.68], [3.32, 2.76, 4.41], [5.55, 3.37, 1.69], [5.25, 5.93, 7.48], [4.52, 9.66, 4.2], [3.47, 9.73, 11.05], [6.17, 10.48, 10.64], [7.28, 5.85, 2.28], [3.67, 0.84, 2.7], [4.44, 2.96, 7.52], [9.91, 7.48, 1.45], [6.58, 1.53, 3.2], [1.51, 11.58, 0.89], [8.55, 10.43, 2.99], [0.35, 6.68, 6.97], [4.83, 7.31, 9.3], [1.0, 5.14, 4.24], [10.14, 11.15, 0.4], [11.43, 9.74, 2.63], [3.63, 7.66, 6.49], [8.97, 9.23, 9.78]]}}, "density": {"method": "It's an input.", "g_per_cm3": 2.02}, "pressure": {"method": "The static pressure at that density, in r²SCAN+rVV10 by our DFT code.", "known_error": "It was within 1.5 GPa of VASP's in 19 films. It depends on the quench, and isn't a prediction of a deposited film's stress.", "gpa": -3.8}, "thermal_conductivity": {"method": "Calculated by the harmonic theory of Allen and Feldman, in r²SCAN+rVV10 without spin, by our plane-wave PAW DFT code. That relaxed the cell's atoms again at its volume, to 0.003 eV/Å, and found its force constants by perturbation theory, at 500 eV and the k-point (¼, ¼, ¼). They were interpolated to 4×4×4 wavevectors, with the long-ranged forces of the Born charges. A mode's diffusivity sums its couplings to the others by the heat flux, and we gave that sum's delta function a Gaussian's standard deviation of 1.7 meV, which is four spacings of the lower half of the modes. The modes have Bose–Einstein statistics, and the structure is frozen at every temperature. Anharmonicity, the long free paths of sound waves, any electrons' heat and a film's interfaces are left out.", "known_error": "It failed its check, and can read far too low. For 17 films of silicon nitride, silicon and carbon at room temperature, it gave a median 0.7 of the measured value, and 0.4 to 1.0 for eight in ten. It told them apart no better than one constant does. Hydrogenated silicon came out at a third of the measured value, and a bulk diamond-like carbon at under a tenth. Three carbon films read 0.8 to 1.5 at room temperature, and 0.4 to 0.9 at 100 K.", "cautions": ["Some of these results are doubtful; see the notes after them."], "at_300_k_w_per_m_k": 0.801, "along_x_y_and_z_at_300_k_w_per_m_k": [0.825, 0.875, 0.704], "by_temperature_w_per_m_k": {"100 K": 0.326, "150 K": 0.502, "200 K": 0.633, "250 K": 0.73, "300 K": 0.801, "400 K": 0.896, "500 K": 0.953, "600 K": 0.989}, "notes_on_the_results": {"cautions": ["In this cell, halving or doubling the Gaussian changes the value at 100 K by 11%."]}}, "dielectric_response": {"method": "Perturbation theory in r²SCAN+rVV10 by our DFT code, on a shifted 2×2×2 mesh, with the ions' part from the harmonic modes at Γ. One soft mode can dominate that part in a cell.", "known_error": "These weren't checked against measurements, and defect levels in a quenched cell's gap can inflate them. In 16 cells the electronic constant was a median 7% above that of a method in VASP, and the static one 11%.", "electronic_dielectric_constant": 3.99, "static_dielectric_constant": 6.45, "mean_born_charges_e": {"C": -1.69, "H": 0.06, "N": -2.27, "Si": 2.69}}, "notes_on_the_results": {"remarks": ["The cells that count have small voids, as 3% of their volume lies over 2.5 Å from any atom."]}, "run_times": ["r²SCAN+rVV10 relaxation, perturbation theory with a field and Allen–Feldman sums in our DFT code (114 atoms): 1,008 s on 16 vCPUs (AMD EPYC)."]}